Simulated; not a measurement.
{"formula": "WRu3", "space_group": "P-6m2", "property": "dilute substitutional solute", "of": {"solute": "Si"}, "method": {"name": "r²SCAN supercell, relaxed in a fixed cell and corrected for its strain", "program": "dft", "known_error": "In pure non-magnetic metals, plain r²SCAN missed 22 measured heats of solution by 0.13 eV on average and up to 0.5, 32 changes of volume by 0.6 Å³ and up to 3.8, with transition metals' the worst, and 18 bindings with a vacancy by 0.07 eV and up to 0.2, and all three heats at saturation were 0.3 to 0.7 eV too high; no compound was checked."}, "notes": ["One atom of Si took the place of one of W or Ru in a supercell of 48 atoms that repeats every 9.5 Å, and the atoms were relaxed in the fixed cell. Each of three unlike sites was calculated.", "No site between the atoms was calculated. Each relaxation kept its starting symmetry, so a lower form with less would have been missed. Zero-point motion and the entropy of vibrations are left out.", "An element's sites are numbered in the order in which the structure lists them.", "The values leave out spin–orbit coupling."], "caution": "The crystal's structure or ground state is in some doubt; see the notes after the results.", "values": {"replaces": "W", "heat_of_solution_from_its_element_eV": -0.92, "chemical_potential_of_the_replaced_atom_for_that_heat_from_its_element_eV": 0.0, "heat_of_solution_at_saturation_eV": 0.41, "change_of_volume_Å3_per_solute_atom": -3.5}, "structure": {"cell": {"a": 2.737, "c": 8.707}, "sites": [["W", "1a", 0, 0, 0], ["Ru", "1b", 0, 0, 0.5], ["Ru", "2h", "1/3", "2/3", 0.2563]], "relaxed_in": "r²SCAN", "starting_structure": "an ordered model of a disordered alloy, made by putting other elements into a structure from the Materials Project or the Crystallography Open Database and relaxing it with the learned potential PET-OMat"}, "ground_state": {"method": "r²SCAN", "program": "dft", "energy_above_hull_meV_per_atom": 131, "magnetic_order": "none"}, "notes_on_the_results": {"notes": ["Its heat of solution on W is −0.92 eV, counted from Si (space group Fd-3m), so dissolving it gives off heat. That is for the growth of the host that favours the solute most, with a chemical potential, counted from the element at 0 K, of 0.00 eV for W, in equilibrium with solid W₃Ru₁₃ from our own calculations. It would be −0.82 eV on Ru1 and −0.58 eV on Ru2, in the growth that favours each. At saturation the heat on W is 0.41 eV, with chemical potentials, counted from the elements at 0 K, of −1.33 eV for Si and 0.00 eV for W, in equilibrium with solid W₃Ru₁₃ from our own calculations and solid Ru₂WSi from Alexandria. That heat depends on how stable solid W₃Ru₁₃ and solid Ru₂WSi really are, for which only a predicted structure was used. The higher that is, the less dissolves. The host lies 128 meV per atom above its competing phases, which set the chemical potentials. Its own atoms' are on average that much higher, and one element's may be several times that, which would shift the heats.", "Relaxing moves the nearest atoms: 6 Ru by 0.02 Å outwards on average; 6 W by 0.05 Å inwards on average. By the cell's stress and the host's bulk modulus, each atom of Si would shrink the crystal by 3.5 Å³, or 24% of a mean atom's volume. For the fixed cell's strain, 0.01 eV has been taken off its energy there. No moment was put on the solute.", "The remaining notes are on the crystal's structure and ground state.", "The crystal lies 131 meV per atom above another structure of this formula, one from the Materials Project in space group P6_3/mmc."]}, "run_times": {"this_property": ["Choice of a supercell: 4 s on 16 vCPUs (AMD EPYC).", "r²SCAN single point, 3 runs (4 atoms, 2,592 k-points): 16 to 19 s each on 4 vCPUs (AMD EPYC), summing to 53 s.", "r²SCAN single point, 6 runs (48 atoms): from 35 s (25 k-points, spin-polarised) to 2.4 min (6×6×6 k-mesh) on 16 vCPUs (AMD EPYC), summing to 8.1 min.", "r²SCAN relaxation in a fixed cell, 6 runs (48 atoms, 25 k-points): from 29 s (4 steps) to 42 s (5 steps) on 16 vCPUs (AMD EPYC), summing to 3.6 min.", "Together these used 3.2 vCPU-hours.", "Its runs, timed or not, include those on the perfect crystal, but not any shared ones behind its elements' energies and its competing phases."]}}